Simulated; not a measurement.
{"formula": "Mg2PtIrO8", "space_group": "Cmmm", "property": "magnetic ground state among collinear orders", "method": {"name": "r²SCAN", "program": "dft", "known_error": "On oxides and halides that come out as metals without a U in our tests, it told rightly whether a magnet has a net moment or is an antiferromagnet in 25 of 44, and gave moments to 32 of 38 that have no magnetic order. Its competing phases and elements may have used one too. Put on one zero, their energies agreed within 0.13 meV per atom in nine of ten, but about one magnetic run in fifty ended in another state."}, "notes": ["The moments are spins alone, and a site's is that within a sphere whose radius is about 0.4 of its atom's shortest bond.", "A label such as O1 counts that element's sites, in the structure's order.", "The values with spin–orbit coupling rest on a further run, with no atom moved and the spins started along c. All the others leave it out.", "Without a U, r²SCAN can turn an insulating oxide or halide with moments into a metal.", "r²SCAN can give a metal moments that are too large, or that the real one lacks, and can choose the wrong order."], "caution": "Some of these results are doubtful; see the notes after them.", "values": {"magnetic_order": "antiferromagnetic", "kind_of_order_is_decided_in_this_method": false, "net_moment_μB_per_formula_unit": 0.0, "site_moments_μB": {"Pt": [0.26, -0.26], "Ir": [0.13, -0.13], "O1": [0.34, -0.34], "O2": [0.1, -0.1]}, "with_spin_orbit": {"sizes_of_spin_moments_μB": {"Pt": 0.25, "O": {"from": 0.02, "to": 0.32}}}, "without_it_on_the_same_k_points": {"sizes_of_spin_moments_μB": {"Pt": 0.26, "O": {"from": 0.02, "to": 0.34}}}, "list_of_orders": [{"order": "the ground state's order (spins opposed in half of the Pt–Pt pairs at 4.60 Å and none at 6.19 Å)", "energy_meV_per_magnetic_atom": -1.2}, {"order": "parallel spins", "energy_meV_per_magnetic_atom": 0}, {"order": "parallel spins with the moments on Ir reversed", "energy_meV_per_magnetic_atom": 0.9}, {"order": "spins opposed in all of the Pt–Pt pairs at 4.60 Å and none at 6.19 Å", "energy_meV_per_magnetic_atom": 1.0}]}, "structure": {"cell": {"a": 6.42, "b": 6.58, "c": 6.187}, "sites": [["Mg", "4k", 0, 0, 0.2472], ["Pt", "2b", 0.5, 0, 0], ["Ir", "2c", 0.5, 0, 0.5], ["O", "4g", 0.2047, 0, 0], ["O", "4h", 0.2154, 0, 0.5], ["O", "8n", 0, 0.3136, 0.2547]], "relaxed_in": "r²SCAN", "starting_structure": "a calculated one from the Alexandria database"}, "ground_state": {"method": "r²SCAN", "program": "dft", "energy_above_hull_meV_per_atom": 93}, "notes_on_the_results": {"notes": ["By their coarse meshes of k-points, the list's energies can be several meV off.", "The magnetic order is undecided, since the lowest states are too close to rank with confidence. One of them has a net moment of 1.5 μB per formula unit, and the values are for another. Spins are parallel out to 3.09 Å, and opposed in half of the Ir–Ir pairs at 4.60 Å and in half of the Pt–Pt pairs at 4.60 Å. The spins form alternating (110) layers, 4.6 Å apart.", "This is the lowest state found from eight collinear starts. The list's distances and energies, per Pt or Ir atom, are from rougher runs with fewer k-points, on the structure relaxed from parallel spins. With the two compared states relaxed and with the full k-points, this state lies 1.3 meV per Pt or Ir atom below parallel spins. The list leaves out further states, from +1.9 up."]}}